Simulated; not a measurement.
{"material": "perovskite SrSnO₃, as a (110) film at 0% biaxial strain", "wanted": "its permittivity, soft modes and gap, as a capacitor's dielectric", "series": ["perovskite SrMO₃, as a (110) film at 0% biaxial strain: M changes", "perovskite SrSnO₃, as a (hkl) film at 0% biaxial strain: the film's plane changes", "perovskite ASnO₃, as a (110) film at 0% biaxial strain: A changes", "perovskite SrSnO₃, as a (110) film under biaxial strain: the strain changes"], "method": "Plane-wave PAW DFT in VASP 6.6.1 (a patched build, r10), at 0 K and without spin, in a neutral periodic cell, Sr₄Sn₄O₁₂. It has a cutoff of 600 eV, mostly the GW potentials, a correction for Pulay stress, and 16 k-points, moved a quarter of a step off Γ. The learned potential PET-MAD searched for distortions from 34 shaken starts, in 2 orientations, and PBEsol relaxed its lowest 3 minima and went on from the lowest. Each functional relaxed the atoms and the lattice itself, and went on downhill wherever a vibration at Γ was unstable, alone or with a strain, whose stiffness was taken from the learned potential. So only distortions with this cell's period were tried. The film is a bulk cell with no surfaces, which can stretch and shear out of its plane. Its strain is counted from the stress-free cell's lattice in the same functional, made cubic at its own volume, and is positive in tension. Force constants are by central differences: along all 57 directions in PBEsol, and along the soft and polar ones (13 in r²SCAN+rVV10 and 11 in the LDA) in the others, with PBEsol's between the rest. Optical permittivities and Born charges are by perturbation theory, which VASP doesn't have for meta-GGAs. So each permittivity that is labelled r²SCAN+rVV10 has that functional's structure and forces, but PBEsol's optical part and Born charges on that structure. For fields of 1 MV/cm, the atoms are relaxed at fixed strain under the field's forces on their zero-field Born charges, with the symmetry that the field leaves. Gaps are on a finer mesh through Γ. A hybrid's is for the r²SCAN+rVV10 structure, as PBEsol's gap there plus the hybrid's change from it on a coarse mesh. The dielectric-dependent hybrid is PBE0 with its share of exact exchange set to 1 over PBEsol's mean optical permittivity there.", "definitions": "Permittivities are relative and at fixed strain, for one domain with classical ions at 0 K, and have no part from moving walls, hopping defects or carriers. a, b and c are the conventional axes of the ideal perovskite structure, as this cell deforms them. Where it shears them, values along a, b and c are along the three perpendicular directions that lie nearest to them. A mean is a third of the trace. A numerical range is for every force constant being 0.1 eV/Å² stiffer or softer, and a permittivity is given as over a value where a direction that carries a dipole is too flat to resolve. The permittivity between two fields is the change in electric displacement over the change in field, each applied to the relaxed cell. An axis's soft mode is the lowest transverse vibration that gives at least a tenth of the ions' permittivity along it, or else the one that gives most. Where several give about a tenth, a slight change in the forces can change which that is. Even with no strain, a film's plane can split equal vibrations, and so their share. Vibrations within 5 per cm of each other count as one. A negative frequency is an imaginary one. A polar distortion is one that allows a polarisation which the ions on their ideal sites wouldn't, and may be only a dopant's off-centring. Shifts are from the nearest ideal sites, less the anions' mean shift. Their polarisation has no part from the electrons, and includes that of the atoms that move around a dopant or vacancy, which isn't ferroelectricity. Space groups hold within 0.012 Å, and coordinations are Hoppe's effective ones. A cell's framework is the bonds of the cations on Sn's sites, up to 1.3 times each one's mean length. The cell counts as its phase while it keeps most of the ideal framework's bonds, gains few others, and keeps roughly its shape, so it may be tilted, distorted, or rebuilt around a dopant.", "known_errors": ["Against measurements, where the first method is judged by marks that were set beforehand. In these checks alone, a cell with any polar distortion counts as having a 1/ε of 0, since none of the measured crystals is ferroelectric.", "1/ε of zirconates, hafnates, scandates and like perovskites at room temperature, in r²SCAN+rVV10, PBEsol and the LDA: 22 values are off by a mean 10%, 13% and 11%, or with signs −2.5%, −8% and −2.3% (mark 20%). That passes.", "1/ε between undoped oxides or their axes, in r²SCAN+rVV10, PBEsol and the LDA: 20 changes are off by 23%, 24% and 26% of their mean size (mark 50%); the sign is right in 20, 20 and 20 of 20 (mark 80%). That passes. Scored again afterwards, with each polar cell's own permittivity: 20 changes are off by 24%, 26% and 26% of their mean size; the sign is right in 20, 19 and 20 of 20.", "Anatase's soft mode under strain, with no measurement on strained rutile, in r²SCAN+rVV10, PBEsol and the LDA: 3 changes are off by 113%, 121% and 62% of their mean size (mark 50%); the sign is right in 3, 3 and 3 of 3 (mark 100%). That misses.", "The permittivity in a field has no check against measurements for such oxides.", "Undoped oxides' soft modes at room temperature, in r²SCAN+rVV10, PBEsol and the LDA: 11 values are off by a mean 17%, 27% and 15%, or with signs −14%, −27% and −9% (mark 15%). That misses.", "Lattice constants from rutile to RuO₂, IrO₂ and SnO₂, in r²SCAN+rVV10, PBEsol and the LDA: 6 changes are off by 10%, 17% and 16% of their mean size (mark 20%); the sign is right in 6, 6 and 6 of 6 (mark 100%). That passes.", "Undoped oxides' lattice constants at room temperature, in r²SCAN+rVV10, PBEsol and the LDA: 12 values are off by a mean 0.2%, 0.3% and 1.2%, or with signs −0.2%, −0.3% and −1.2% (mark 0.5%). That passes.", "Undoped oxides' optical permittivity, which for the first method is PBEsol's on its structure, in r²SCAN+rVV10, PBEsol and the LDA: 7 values are off by a mean 15%, 16% and 15%, or with signs 15%, 16% and 15% (mark 10%). That misses.", "Undoped oxides' gaps, mostly optical ones, in HSE06, the dielectric-dependent hybrid, r²SCAN+rVV10, PBEsol and the LDA: 18 values are off by a mean 8%, 6%, 29%, 42% and 40%, or with signs −2.6%, 3.0%, −29%, −42% and −40% (mark 10%); 11 changes are off by 38%, 20%, 38%, 48% and 43% of their mean size (mark 50%); the sign is right in 10, 11, 10, 9 and 10 of 11 (mark 80%). That passes.", "A ferroelectric cell's permittivity is that of one frozen domain. So a dopant or strain that makes it more polar can lower it here, and yet raise it at room temperature, by bringing the Curie point nearer. No such permittivity has a check against measurements.", "A finer k-mesh moved a soft mode's force constant by up to 0.1 eV/Å² in rutile, anatase and SrTiO₃, which is about 3% of a permittivity of 100, and 30% of one of 1,000. Equivalent axes can differ by as much. Four cases were repeated whole on finer meshes, which moved their gaps by under 1%.", "In the first 63 repeats in Quantum ESPRESSO, with other potentials, PBEsol's 1/ε differed by a median 3%. Soft crystals differed more: KTaO₃'s permittivity was about 330 here and 2,500 there, and BaO's 109 and 75.", "The learned potential slightly favours polar forms. Of the first 135 cells that were searched again from another seed, two ended lower, by 1 and 4 meV per formula unit. "], "static_permittivity_normal_to_the_film": {"r²SCAN+rVV10": 16.1, "PBEsol": 17.4, "LDA": 16.3}, "static_permittivity_along_a_b_c": {"r²SCAN+rVV10": [15.9, 16.3, 15.8], "PBEsol": [16.7, 18.2, 16.6], "LDA": [15.7, 17.0, 15.6]}, "mean_static_permittivity": {"r²SCAN+rVV10": 16.0, "PBEsol": 17.2, "LDA": 16.1}, "principal_static_permittivities": {"r²SCAN+rVV10": [14.7, 16.3, 17.1], "PBEsol": [15.8, 17.6, 18.2], "LDA": [14.9, 16.5, 17.0]}, "optical_permittivity_along_a_b_c": {"PBEsol on the r²SCAN+rVV10 structure": [4.44, 4.43, 4.44], "PBEsol": [4.49, 4.48, 4.49], "LDA": [4.37, 4.35, 4.37]}, "normal to the film": {"static_permittivity's_numerical_range": {"r²SCAN+rVV10": [15.8, 16.3], "PBEsol": [17.1, 17.8], "LDA": [16.1, 16.6]}, "permittivity_between_fields_of_±1_MV_per_cm": {"r²SCAN+rVV10": 16.2, "PBEsol": 17.4, "LDA": 16.3}, "polarisation_gained_in_each_field_uC_per_cm2": {"r²SCAN+rVV10": [1.34, 1.34], "PBEsol": [1.45, 1.45], "LDA": [1.35, 1.35]}, "energy_stored_in_each_field_J_per_cm3": {"r²SCAN+rVV10": [0.67, 0.67], "PBEsol": [0.72, 0.72], "LDA": [0.68, 0.68]}}, "soft_mode_along_a_b_c_per_cm": {"r²SCAN+rVV10": [151, 149, 151], "PBEsol": [151, 119, 151], "LDA": [158, 123, 158]}, "its_share_of_the_ions'_permittivity": {"r²SCAN+rVV10": [0.15, 0.3, 0.16], "PBEsol": [0.22, 0.13, 0.22], "LDA": [0.19, 0.1, 0.2]}, "the_cell's_lowest_and_highest_optical_vibration_per_cm": {"PBEsol": [94, 712]}, "gap_eV": {"r²SCAN+rVV10": 2.67, "PBEsol": 2.01, "LDA": 2.27, "HSE06": 3.63, "dielectric-dependent hybrid": 4.14}, "dielectric-dependent_hybrid's_share_of_exact_exchange": 0.225, "space_group": {"r²SCAN+rVV10": "Pnma", "PBEsol": "P-1", "LDA": "P-1"}, "a_b_c_A": {"r²SCAN+rVV10": [4.04, 4.035, 4.037], "PBEsol": [4.048, 4.04, 4.044], "LDA": [4.01, 4.001, 4.006]}, "angles_deg": {"r²SCAN+rVV10": [90.0, 90.0, 90.0], "PBEsol": [90.1, 90.1, 90.0], "LDA": [90.1, 90.1, 90.0]}, "volume_per_formula_unit_A3": {"r²SCAN+rVV10": 65.81, "PBEsol": 66.13, "LDA": 64.26}, "mean_polar_shift_of_Sn_along_a_b_c_A": {"r²SCAN+rVV10": [0.0, 0.0, 0.0], "PBEsol": [0.0, 0.0, 0.0], "LDA": [0.0, 0.0, 0.0]}, "mean_angle_at_the_anions_that_join_octahedra_deg": {"r²SCAN+rVV10": 158.0, "PBEsol": 155.8, "LDA": 155.7}, "as_a_film": {"normal_along_a_b_c": [0.71, 0.71, 0.0], "mean_stress_in_the_plane_GPa": {"r²SCAN+rVV10": 0.0, "PBEsol": 0.0, "LDA": -0.1}, "energy_over_the_stress-free_cell_meV_per_formula_unit": {"r²SCAN+rVV10": -0.1, "PBEsol": 0.2, "LDA": 0.2}}, "what_explains_them_in_r²SCAN+rVV10": {"by_element": {"Sr": {"mean_bond_A": 2.672, "shortest_bond_A": 2.509, "coordination": 8.4, "largest_shift_A": 0.16, "mean_PBEsol_born_charge_along_a_b_c_e": [2.55, 2.5, 2.54]}, "Sn": {"mean_bond_A": 2.057, "shortest_bond_A": 2.055, "coordination": 6.0, "largest_shift_A": 0.0, "mean_PBEsol_born_charge_along_a_b_c_e": [4.28, 4.29, 4.28]}, "O": {"largest_shift_A": 0.4, "mean_PBEsol_born_charge_along_a_b_c_e": [-2.28, -2.26, -2.27]}}, "framework's_bonds": {"ideal": 24, "lost": 0, "new": 0}, "valence_edge": {"over_the_mean_potential_at_the_oxygen_cores_eV": 121.79, "elements'_shares": {"O": 0.95}}, "conduction_edge": {"over_the_mean_potential_at_the_oxygen_cores_eV": 124.47, "elements'_shares": {"O": 0.49, "Sn": 0.46}}}, "changes": {"from": "perovskite SrSnO₃, stress-free", "1000 over the mean static permittivity": {"r²SCAN+rVV10": 0.0, "PBEsol": -0.2, "LDA": -0.3, "methods_agree_on_the_sign": "too close to tell"}, "the gap, in eV": {"r²SCAN+rVV10": 0.0, "PBEsol": 0.0, "LDA": 0.0, "HSE06": 0.0, "dielectric-dependent hybrid": 0.0, "methods_agree_on_the_sign": "too close to tell"}}, "wholly_in_r²SCAN+rVV10": {"no_result": "The runs in finite fields, for r²SCAN+rVV10's own optical permittivity and Born charges, hadn't converged, since those charges were far from adding up to zero."}, "r²SCAN+rVV10_structure": {"cell_A": [[4.04, -0.003, -4.039], [4.04, -0.003, 4.036], [-0.004, -8.07, 0.003]], "fractional_positions": {"Sr": "0.9732 0.0055 0.5000; 0.0268 0.9945 0.0000; 0.4732 0.4945 0.5000; 0.5268 0.5055 0.0000", "Sn": "0.0000 0.5000 0.7500; 0.0000 0.5000 0.2500; 0.5000 0.0000 0.7500; 0.5000 0.0000 0.2500", "O": "0.0131 0.5680 0.5000; 0.9869 0.4320 0.0000; 0.2172 0.2169 0.7142; 0.5134 0.9320 0.5000; 0.2172 0.2169 0.2858; 0.4866 0.0680 0.0000; 0.2827 0.7169 0.7856; 0.2828 0.7169 0.2144; 0.7173 0.2831 0.7144; 0.7828 0.7831 0.7858; 0.7172 0.2831 0.2856; 0.7828 0.7831 0.2142"}}, "notes_on_the_results": {"doubts": ["The functionals end in different space groups, which adds to their differences."]}, "run_times": ["a search with the learned potential PET-MAD, 2 runs (20 atoms): 63 to 83 s each on 16 vCPUs (Intel Xeon).", "PBEsol relaxation in VASP, 6 runs (20 atoms): 146 to 254 s each on 16 vCPUs (AMD EPYC, Intel Xeon).", "PBEsol forces on displaced atoms in VASP, 6 runs (20 atoms): 845 to 1,079 s each on 16 vCPUs (AMD EPYC, Intel Xeon).", "r²SCAN+rVV10 relaxation in VASP, 2 runs (20 atoms): 571 to 648 s each on 16 vCPUs (AMD EPYC).", "PBEsol permittivity and Born charges by perturbation theory in VASP, 3 runs (20 atoms): 1,028 to 2,873 s each on 16 vCPUs (AMD EPYC).", "r²SCAN+rVV10 forces on displaced atoms in VASP, 8 runs (20 atoms): 503 to 982 s each on 16 vCPUs (AMD EPYC).", "r²SCAN+rVV10 relaxation under constant forces in VASP (20 atoms): 920 s on 16 vCPUs (AMD EPYC).", "r²SCAN+rVV10 levels on a fine mesh in VASP (20 atoms): 394 s on 16 vCPUs (AMD EPYC).", "PBEsol relaxation under constant forces in VASP (20 atoms): 252 s on 16 vCPUs (AMD EPYC).", "PBEsol levels on a fine mesh in VASP, 3 runs (20 atoms): 161 to 277 s each on 16 vCPUs (AMD EPYC).", "LDA relaxation in VASP, 2 runs (20 atoms): 261 to 299 s each on 16 vCPUs (AMD EPYC).", "LDA forces on displaced atoms in VASP, 4 runs (20 atoms): 149 to 816 s each on 16 vCPUs (AMD EPYC).", "LDA permittivity and Born charges by perturbation theory in VASP (20 atoms): 1,038 s on 16 vCPUs (AMD EPYC).", "LDA relaxation under constant forces in VASP (20 atoms): 129 s on 16 vCPUs (Intel Xeon).", "LDA levels on a fine mesh in VASP (20 atoms): 151 s on 16 vCPUs (AMD EPYC).", "HSE06 single point in VASP, 2 runs (20 atoms): 553 to 765 s each on 32 vCPUs (AMD EPYC, Intel Xeon).", "dielectric-dependent hybrid single point in VASP (20 atoms): 453 s on 32 vCPUs (AMD EPYC).", "r²SCAN+rVV10 permittivity and Born charges in finite fields in VASP (20 atoms): 1,487 s on 32 vCPUs (AMD EPYC)."]}